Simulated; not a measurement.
{"formula": "Pa2O2Cl5", "space_group": "Cmmm", "property": "magnetic ground state among collinear orders", "method": {"name": "r²SCAN+rVV10", "program": "dft", "known_error": "On compounds of Ce, Yb and the actinides in our tests, it told rightly whether a magnet has a net moment or is an antiferromagnet in 29 of 41, and gave moments to 30 of 43 that have no magnetic order. Its competing phases and elements may have used any of our builds. Put on one zero, their energies agreed within 0.13 meV per atom in nine of ten, but about one magnetic run in fifty ended in another state."}, "notes": ["The moments are spins alone, and a site's is that within a sphere whose radius is about 0.4 of its atom's shortest bond.", "The values with spin–orbit coupling rest on a further run, with no atom moved and the spins started along c. All the others leave it out.", "Few compounds of Pa have been made, so a missing competing phase is likelier than usual.", "A partly filled 5f shell has several states in r²SCAN, and a calculation can end in one that is up to 0.1 eV per atom above the lowest, with another gap and another ranking of the magnetic orders.", "The moments on protactinium are the spins alone, without the orbital moment, which opposes the spin and is usually as large or larger. The real moments on protactinium, and their order, may be quite different, or they may vanish.", "r²SCAN puts the filled 5f levels of protactinium too high and the empty ones too low, so the real gap may be much wider than r²SCAN's, as it was by 1.5 to 2 eV in our tests of three dioxides.", "With spin–orbit coupling a gap in r²SCAN+rVV10 is usually too narrow, so it needn't be nearer the real one than the gap without."], "caution": "Some of these results are doubtful; see the notes after them.", "structure": {"cell": {"a": 8.524, "b": 13.844, "c": 4.14}, "sites": [["Pa", "4i", 0, 0.1996, 0], ["O", "4j", 0, 0.1996, 0.5], ["Cl", "2a", 0, 0, 0], ["Cl", "8p", 0.1897, 0.3614, 0]], "relaxed_in": "r²SCAN+rVV10", "starting_structure": "a guess, made by putting other elements into another crystal's structure, and relaxing or resizing it with learned potentials"}, "values": {"magnetic_order": "antiferromagnetic", "kind_of_order_is_decided_in_this_method": true, "net_moment_μB_per_formula_unit": 0.0, "site_moments_μB": {"Pa": [0.39, -0.39]}, "with_spin_orbit": {"sizes_of_spin_moments_μB": {"Pa": 0.34}}, "without_it_on_the_same_k_points": {"sizes_of_spin_moments_μB": {"Pa": 0.39}}, "list_of_orders": [{"order": "the ground state's order (spins opposed in all of the Pa–Pa pairs at 4.14 Å, half at 4.49 Å and none at 5.52 Å)", "energy_meV_per_magnetic_atom": -5.2}, {"order": "spins opposed in all of the Pa–Pa pairs at 4.14 Å, half at 4.49 Å and all at 5.52 Å", "energy_meV_per_magnetic_atom": -4.6}, {"order": "spins opposed in none of the Pa–Pa pairs at 4.14 Å, half at 4.49 Å and none at 5.52 Å", "energy_meV_per_magnetic_atom": -3.1}, {"order": "spins opposed in none of the Pa–Pa pairs at 4.14 Å, half at 4.49 Å and all at 5.52 Å", "energy_meV_per_magnetic_atom": -2.3}, {"order": "parallel spins", "energy_meV_per_magnetic_atom": 0}]}, "ground_state": {"method": "r²SCAN+rVV10", "program": "dft", "energy_above_hull_meV_per_atom": 17}, "notes_on_the_results": {"notes": ["By their coarse meshes of k-points, the list's energies can be several meV off.", "Spins are opposed in all of the Pa–Pa pairs at 4.14 Å and in half at 4.48 Å. The spins form (111) layers 1.4 to 2.2 Å apart, two up and two down. The pairs that O or Cl bridges at over 140° are Pa–O–Pa at 4.14 Å (180°), all opposed; and Pa–Cl–Pa at 5.53 Å (180°), all parallel.", "This is the lowest state found from 14 collinear starts. The list's distances and energies, per Pa, are from rougher runs with fewer k-points, on the structure relaxed from parallel spins. With the two compared states relaxed and with the full k-points, this state lies 6.2 meV per Pa below parallel spins. The list leaves out further states, from −1.2 up.", "In its magnetic order, a distortion shifts atoms by up to 0.01 Å, which is averaged out in the structure that is given."]}}